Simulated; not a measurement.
{"formula": "Ca8RhZn2", "space_group": "C2/m", "property": "relaxed structure and formation energy", "method": {"name": "r²SCAN", "program": "dft", "known_error": "On alloys and other crystals with few anions or none in our tests, it missed measured formation enthalpies by 0.05 eV per atom and volumes by 1.5% on average. Its competing phases and elements may have used any of our builds. Put on one zero, their energies agreed within 0.13 meV per atom in nine of ten, but about one magnetic run in fifty ended in another state."}, "notes": ["A learned potential took the relaxation's first steps, and DFT finished it. No distortion of lower symmetry was looked for, except any that an order of spins or orbitals brings, so the crystal may be unstable against one.", "The hull is built from a list of measured and predicted phases of these elements, in the same method. Most of those were relaxed by a learned potential and then loosely by DFT, which in a few left the potential's cell as it was.", "In our tests the cohesive energies of 22 transition metals missed by 0.4 eV per atom on average, and a compound carries its elements' errors in proportion.", "The states at the Fermi level are averaged over about 0.1 eV.", "A label such as Ca1 counts that element's sites, in the structure's order.", "The formation energy is relative to fcc Ca, fcc Rh and hcp Zn.", "Our list of phases has no other structure of this formula, so none was compared."], "values": {"formation_energy_eV_per_atom": -0.153, "energy_above_hull_meV_per_atom": 57, "cohesive_energy_eV_per_atom": 2.43, "band_gap_eV": 0.0, "states_at_fermi_level_per_eV_per_atom": 0.95, "unenhanced_sommerfeld_coefficient_mJ_per_K2_per_mol_of_atoms": 2.23, "density_g_per_cm3": 2.75, "volume_Å3_per_atom": 30.4, "magnetic_order": "none", "dimensions_of_bonding": 3, "is_polar": false, "nearest_neighbours_Å": {"Ca–Rh": 2.9, "Ca–Zn": 3.06}, "neighbours": {"Ca1": "1 Rh at 2.90 Å, 8 Ca at 3.52 to 3.88 Å and 2 Zn at 3.54 Å", "Ca2": "1 Rh at 2.98 Å, 3 Zn (1 at 3.13 and 2 at 3.32 Å) and 7 Ca at 3.51 to 3.78 Å", "Ca3": "3 Zn (1 at 3.06 and 2 at 3.38 Å) and 8 Ca at 3.57 to 3.79 Å", "Ca4": "1 Zn at 3.11 Å, 2 Rh at 3.16 Å and 5 Ca (1 at 3.31, 2 at 3.51 and 2 at 3.52 Å)", "Rh": "8 Ca (2 at 2.90, 2 at 2.98 and 4 at 3.16 Å) [cube]", "Zn": "9 Ca at 3.06 to 3.54 Å"}, "lowest_mixture_of_other_formulas": [{"formula": "Ca5Rh", "space_group": "Pnma", "share_of_atoms": 0.511, "formation_energy_eV_per_atom": -0.215, "structure_is_from": "the Materials Project"}, {"formula": "Ca5Zn3", "space_group": "I4/mcm", "share_of_atoms": 0.455, "formation_energy_eV_per_atom": -0.191, "structure_is_from": "the Materials Project"}, {"formula": "Ca3RhZn2", "space_group": "Pnma", "share_of_atoms": 0.034, "formation_energy_eV_per_atom": -0.379, "structure_is_from": "Alexandria"}], "energy_above_that_mixture_meV_per_atom": 57}, "structure": {"cell": {"a": 18.513, "b": 5.372, "c": 7.071, "beta": 108.02}, "sites": [["Ca", "4i", 0.0902, 0, 0.4159], ["Ca", "4i", 0.1556, 0, 0.9601], ["Ca", "4i", 0.2919, 0, 0.692], ["Ca", "4i", 0.4707, 0, 0.1991], ["Rh", "2a", 0, 0, 0], ["Zn", "4i", 0.3154, 0, 0.2825]], "relaxed_in": "r²SCAN", "before_relaxation": {"source": "a calculated one from the Alexandria database", "space_group": "C2/m", "cell": {"a": 18.621, "b": 5.351, "c": 7.09, "beta": 107.5}, "sites": [["Ca", "4i", 0.0903, 0, 0.4191], ["Ca", "4i", 0.1548, 0, 0.9613], ["Ca", "4i", 0.292, 0, 0.6919], ["Ca", "4i", 0.4717, 0, 0.2008], ["Rh", "2a", 0, 0, 0], ["Zn", "4i", 0.3151, 0, 0.2801]]}}, "notes_on_the_results": {"notes": ["No moments survive from a start with parallel spins. The first, coarse run had moments, which died in the relaxation."]}, "run_times": {"relaxation_and_ground_state": ["The learned potential PET-MAD, first guess at the structure, which DFT may not use (11 atoms): 12 s on 4 vCPUs (AMD EPYC).", "r²SCAN single point, 2 runs (11 atoms): 16 s (120 k-points, light settings) and 47 s (36 k-points, spin-polarised) on 4 vCPUs (AMD EPYC).", "r²SCAN single point, 2 runs (11 atoms): 12 s (120 k-points, spin-polarised, light settings) and 14 s (315 k-points) on 16 vCPUs (AMD EPYC).", "r²SCAN relaxation, 2 runs (11 atoms, 144 k-points, spin-polarised, 5 steps): 37 to 48 s each on 16 vCPUs (AMD EPYC).", "r²SCAN single point with band energies (11 atoms, 144 k-points, bands at 204 k-points): 23 s on 16 vCPUs (AMD EPYC).", "Together these used 41 vCPU-minutes."]}}